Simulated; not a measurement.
{"formula": "Sc3Rh2Ga3Ge", "space_group": "P-62m", "property": "orbital make-up of the electronic states", "method": {"name": "r²SCAN, with Löwdin's projections of the states", "program": "our DFT code", "known_error": "In our tests on 61 crystals, our DFT code and VASP agreed within 0.05 eV on a centre and 1 point on a share nine times in ten, but another choice of orbitals often changes a share by 10 to 60% of itself, and typically moves a centre by 0.1 eV, or by 0.3 for an early metal's d and 0.7 for a metal's p."}, "notes": ["Our DFT code projects the states on free atoms' orbitals, made orthogonal by Löwdin's method, and our own script averages over energy, so counts and shares are approximate.", "A shell's centre is the mean energy of the middle 80% of its filled states, over all its element's atoms, and its marks are the means around their 10% and 90% points. Its count includes its share of the bonds, so a formally empty shell has one too.", "Energies are from the Fermi level, and states are counted down to −12 eV, or −17 for Sc 3d, Ga 4s, Ga 4p, Ge 4s and Ge 4p. A shell may have gaps between its marks, so its centre is a mean and needn't be a level. Weight in a distant band can pull a mark far out, and the centre too.", "Densities of states are of both spins, and are converged to about 5%, except beside narrow peaks and in dips. Those at the Fermi level are averaged over about 0.1 eV, so beside a steep edge they take in its tail.", "The rest of the states lies in shells that aren't named, such as most elements' outer s, or in no orbital, as between the atoms. Most metals' empty p shells aren't projected on, so their neighbours' counts and shares take in part of that weight.", "The d shell of Sc is wide enough to take in part of the neighbours' states, so its weight in the filled states and at the Fermi level can be too high."], "structure": {"cell": {"a": 7.097, "c": 3.551}, "sites": [["Sc", "3f", 0.394, 0, 0], ["Rh", "2d", "1/3", "2/3", 0.5], ["Ga", "3g", 0.7228, 0, 0.5], ["Ge", "1a", 0, 0, 0]], "relaxed_in": "r²SCAN", "starting_structure": "a calculated one from the Open Quantum Materials Database"}, "values": {"filled_shells": {"Sc 3d": {"electrons_per_atom": 1.8, "centre_eV": -2.27, "lower_mark_eV": -5.5, "upper_mark_eV": -0.4}, "Rh 4d": {"electrons_per_atom": 8.4, "centre_eV": -2.61, "lower_mark_eV": -3.8, "upper_mark_eV": -1.2}, "Ga 4s": {"electrons_per_atom": 1.2, "centre_eV": -6.5, "lower_mark_eV": -9.4, "upper_mark_eV": -2.0}, "Ga 4p": {"electrons_per_atom": 2.2, "centre_eV": -3.19, "lower_mark_eV": -7.8, "upper_mark_eV": -0.6}, "Ge 4s": {"electrons_per_atom": 1.3, "centre_eV": -8.92, "lower_mark_eV": -11.5, "upper_mark_eV": -3.7}, "Ge 4p": {"electrons_per_atom": 2.9, "centre_eV": -3.86, "lower_mark_eV": -8.0, "upper_mark_eV": -1.0}}, "states_at_the_fermi_level_per_eV_per_atom": 0.51, "mean_states_per_eV_per_atom_in_ranges_from_the_fermi_level": {"−1.5 to 0 eV": 0.52, "−0.3 to 0 eV": 0.49, "0 to 0.3 eV": 0.42, "0 to 1.5 eV": 0.52}, "shares_at_the_fermi_level_percent": {"Sc 3d": 38, "Ga 4p": 23, "Rh 4d": 22, "Ga 4s": 4, "Ge 4p": 3, "the rest": 10}, "states_at_the_fermi_level_per_eV_per_atom_of_its_element": {"Sc 3d": 0.57, "Rh 4d": 0.51, "Ga 4s": 0.062, "Ga 4p": 0.35, "Ge 4s": 0.022, "Ge 4p": 0.12}}, "ground_state": {"method": "r²SCAN", "program": "our DFT code", "energy_above_hull_meV_per_atom": 131, "magnetic_order": "none"}, "notes_on_the_results": {"notes": ["Within 1.5 eV of the Fermi level the density of states, per eV and atom and averaged over about 0.1 eV, is highest (1.04) at the upper end of that range. Within 1.5 eV of the Fermi level it is lowest (0.29) at +0.40 eV."]}, "run_times": {"this_property": ["Our DFT code, r²SCAN single point with density of states (9 atoms, 360 k-points, 2,299-point k-mesh for the density of states): 12 s on 16 vCPUs (AMD EPYC)."]}}